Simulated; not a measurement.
{"formula": "Y2Zn3Ga2", "space_group": "C2/m", "property": "relaxed structure and formation energy", "method": {"name": "r²SCAN", "program": "dft", "known_error": "On alloys and other crystals with few anions or none in our tests, it missed measured formation enthalpies by 0.05 eV per atom and volumes by 1.5% on average. Its competing phases and elements may have used any of our builds. Put on one zero, their energies agreed within 0.13 meV per atom in nine of ten, but about one magnetic run in fifty ended in another state."}, "notes": ["A learned potential took the relaxation's first steps, and DFT finished it. No distortion of lower symmetry was looked for, except any that an order of spins or orbitals brings, so the crystal may be unstable against one.", "The hull is built from a list of measured and predicted phases of these elements, in the same method. Most of those were relaxed by a learned potential and then loosely by DFT, which in a few left the potential's cell as it was.", "In our tests the cohesive energies of 22 transition metals missed by 0.4 eV per atom on average, and a compound carries its elements' errors in proportion.", "The states at the Fermi level are averaged over about 0.1 eV.", "A label such as Zn1 counts that element's sites, in the structure's order.", "The formation energy is relative to hcp Y (ferromagnetic in r²SCAN, unlike the real metal; the moments lower that metal by about 40 meV per Y atom), hcp Zn and α-Ga.", "Our list of phases has no other structure of this formula, so none was compared."], "structure": {"cell": {"a": 10.433, "b": 4.255, "c": 6.511, "beta": 113.06}, "sites": [["Y", "4i", 0.3473, 0, 0.2343], ["Zn", "2a", 0, 0, 0], ["Zn", "4i", 0.0894, 0, 0.4169], ["Ga", "4i", 0.3515, 0, 0.7494]], "relaxed_in": "r²SCAN", "before_relaxation": {"source": "a calculated one from the Alexandria database", "space_group": "C2/m", "cell": {"a": 10.487, "b": 4.313, "c": 6.532, "beta": 112.72}, "sites": [["Y", "4i", 0.3477, 0, 0.2337], ["Zn", "2a", 0, 0, 0], ["Zn", "4i", 0.0915, 0, 0.4204], ["Ga", "4i", 0.3507, 0, 0.7504]]}}, "values": {"formation_energy_eV_per_atom": -0.538, "energy_above_hull_meV_per_atom": 64, "cohesive_energy_eV_per_atom": 3.16, "band_gap_eV": 0.0, "states_at_fermi_level_per_eV_per_atom": 0.38, "unenhanced_sommerfeld_coefficient_mJ_per_K2_per_mol_of_atoms": 0.9, "density_g_per_cm3": 6.41, "volume_Å3_per_atom": 19.0, "magnetic_order": "none", "dimensions_of_bonding": 3, "is_polar": false, "nearest_neighbours_Å": {"Zn–Zn": 2.5, "Zn–Ga": 2.57, "Y–Zn": 2.99}, "neighbours": {"Y": "8 Zn at 2.99 to 3.36 Å, 5 Ga at 3.00 to 3.34 Å and 3 Y (2 at 3.62 and 1 at 3.67 Å)", "Zn1": "2 Zn at 2.50 Å (180° apart), 4 Ga at 2.76 Å and 6 Y (2 at 3.34 and 4 at 3.36 Å)", "Zn2": "2 Zn at 2.50 Å, 3 Ga (2 at 2.57 and 1 at 2.74 Å) and 5 Y (2 at 2.99, 2 at 3.16 and 1 at 3.34 Å)", "Ga": "5 Zn (2 at 2.57, 1 at 2.74 and 2 at 2.76 Å) and 5 Y at 3.00 to 3.34 Å"}, "shortest_distances_of_other_pairs_Å": {"Ga–Ga": 3.51}, "lowest_mixture_of_other_formulas": [{"formula": "YZnGa", "space_group": "P6_3mc", "share_of_atoms": 0.655, "formation_energy_eV_per_atom": -0.677, "structure_is_by_analogy": true}, {"formula": "Y3Zn4Ga4", "space_group": "Immm", "share_of_atoms": 0.185, "formation_energy_eV_per_atom": -0.614, "structure_is_by_analogy": true}, {"formula": "Y2Zn17", "space_group": "R-3m", "share_of_atoms": 0.16, "formation_energy_eV_per_atom": -0.283, "structure_is_from": "the Materials Project"}], "energy_above_that_mixture_meV_per_atom": 64}, "notes_on_the_results": {"notes": ["No lower state came from starting with parallel or opposed spins."]}, "run_times": {"relaxation_and_ground_state": ["The learned potential PET-MAD, first guess at the structure, which DFT may not use (7 atoms): 11 s on 4 vCPUs (Intel Xeon).", "r²SCAN single point, 7 runs (7 atoms): from 9 s (288 k-points, light settings) to 26 s (288 k-points, spin-polarised, light settings) on 4 vCPUs, summing to 1.9 min.", "r²SCAN single point, 5 runs: from 9 s (7 atoms, 672 k-points) to 13 s (14 atoms, 144 k-points, spin-polarised, light settings) on 16 vCPUs (AMD EPYC), summing to 54 s.", "r²SCAN relaxation, 2 runs (7 atoms): 13 s (288 k-points, 5 steps) and 14 s (672 k-points, 4 steps) on 16 vCPUs (AMD EPYC).", "r²SCAN single point with band energies (7 atoms, 384 k-points, bands at 424 k-points): 11 s on 16 vCPUs (AMD EPYC).", "Together these used 33 vCPU-minutes."]}}